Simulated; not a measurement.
{"formula": "C9H12N2O4", "space_group": "P2_1", "property": "spin–orbit splittings at the band edges", "method": {"name": "r²SCAN with spin–orbit coupling", "program": "dft", "known_error": "In our tests on 11 semiconductors with no atom heavier than tellurium, r²SCAN's split-off energies were typically 5% under the measured ones (in Carrier and Wei, arXiv:cond-mat/0403409), while its gaps are usually too narrow, and its spin splittings have had only one test against measurement (Sakano et al., arXiv:1205.3005)."}, "notes": ["The bands, and so the gap, were made self-consistent with spin–orbit coupling, with no atom moved.", "Coordinates of k are in the reciprocal axes of the conventional cell.", "The remaining notes are on the crystal's structure and ground state.", "In a crystal of molecules, the gap in r²SCAN+rVV10 was typically 35 to 45% narrower than by G₀W₀ in our tests."], "structure": {"cell": {"a": 6.053, "b": 5.331, "c": 14.367, "beta": 93.22}, "sites": [["C", "2a", 0.0133, 0, 0.0886], ["C", "2a", 0.0307, 0.2508, 0.7579], ["C", "2a", 0.0376, 0.586, 0.6407], ["C", "2a", 0.0562, 0.7711, 0.1473], ["C", "2a", 0.1355, 0.7851, 0.5972], ["C", "2a", 0.1498, 0.4584, 0.7143], ["C", "2a", 0.3483, 0.8559, 0.628], ["C", "2a", 0.3643, 0.5323, 0.7432], ["C", "2a", 0.4646, 0.732, 0.7003], ["H", "2a", 0.029, 0.9555, 0.0148], ["H", "2a", 0.0723, 0.6406, 0.2908], ["H", "2a", 0.0488, 0.8842, 0.5405], ["H", "2a", 0.0824, 0.9302, 0.8335], ["H", "2a", 0.1274, 0.0265, 0.3831], ["H", "2a", 0.1566, 0.5655, 0.9042], ["H", "2a", 0.2113, 0.6751, 0.1371], ["H", "2a", 0.2738, 0.2039, 0.0707], ["H", "2a", 0.345, 0.1522, 0.9192], ["H", "2a", 0.3695, 0.2895, 0.2773], ["H", "2a", 0.455, 0.4318, 0.7987], ["H", "2a", 0.4922, -0.0016, 0.9922], ["O", "2a", 0.1625, 0.1945, 0.1176], ["O", "2a", 0.3414, 0.1832, 0.5232], ["O", "2a", 0.3571, 0.6218, 0.3923], ["O", "2a", 0.4462, 0.1697, 0.9767], ["N", "2a", 0.1357, 0.1112, 0.8368], ["N", "2a", 0.4514, 0.0673, 0.5831]], "relaxed_in": "r²SCAN+rVV10", "starting_structure": "a measured one from the Crystallography Open Database"}, "values": {"r²SCAN_gap_without_the_coupling_eV": 2.96, "r²SCAN_gap_with_the_coupling_eV": 2.96, "valence_top_at": "near k = (0.5, 0.08, −0.5)", "conduction_bottom_at": "zone-boundary point k = (0.5, 0.5, −0.5)", "valence_spin_splitting_meV": 0, "conduction_spin_splitting_meV": 0}, "ground_state": {"method": "r²SCAN+rVV10", "program": "dft", "energy_above_hull_meV_per_atom": 333, "magnetic_order": "none"}, "notes_on_the_results": {"notes": ["Without the coupling, neither edge is a threefold level that lies clear of the other bands, so no split-off energy is given.", "Spins at the valence edge: the band's two branches lie within 1 meV of each other. The edge lies 0.098 Å⁻¹ from the zone-boundary point k = (0.5, 0, −0.5), where time reversal makes them meet, and 1.0 meV higher than the band there. That is more than the splitting, so the edge has been moved by something else, and no linear coefficient describes it.", "Spins at the conduction edge: the band's two branches lie within 1 meV of each other. At the zone-boundary point k = (0.5, 0.5, −0.5) the level is fourfold, or nearly, so no one linear coefficient describes it.", "The remaining notes are on the crystal's structure and ground state.", "Its volume ends 8% smaller than in the measured structure from which it began. The calculation leaves out thermal and zero-point expansion."]}, "run_times": {"this_property": ["r²SCAN single point, 2 runs (54 atoms): 10 s (80 k-points) and 11 s (24 k-points) on 16 vCPUs.", "r²SCAN single point with band energies, 3 runs (54 atoms, 24 k-points): from 16 s (bands at 25 k-points) to 19 s (bands at 57 k-points) on 16 vCPUs (AMD EPYC), summing to 54 s.", "r²SCAN+SOC single point with band energies (54 atoms, 24 k-points, with a search for the band edges over many further k-points): 82 s on 16 vCPUs (AMD EPYC).", "Together these used 42 vCPU-minutes."]}}